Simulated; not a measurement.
{"formula": "Au3Sb2", "space_group": "R-3m", "property": "plasma frequency and Fermi velocity", "method": {"name": "r²SCAN", "program": "The DFT code and BoltzTraP2 26.3.1", "known_error": "In our tests on 28 metals, its plasma frequencies missed the measured ones by 13% in the median and were mostly too high, most of all in the magnets Fe and FeSn, at 1.7 and 2.6 times the measured."}, "notes": ["BoltzTraP2 interpolated the bands from 564 irreducible k-points. The sums over the Fermi surface are at 300 K, without spin–orbit coupling. The plasma frequency is Drude's, unscreened. All electrons are taken to have one mean free path λ, which isn't calculated. Correlations that make electrons heavier are left out."], "structure": {"cell": {"a": 4.027, "c": 23.973}, "sites": [["Au", "3a", 0, 0, 0], ["Au", "6c", 0, 0, 0.1987], ["Sb", "6c", 0, 0, 0.4038]], "relaxed_in": "r²SCAN", "starting_structure": "a calculated one from the Alexandria database"}, "values": {"plasma_frequency_eV": 7.72, "rms_fermi_velocity_1e5_m_per_s": 11.1, "resistivity_times_mean_free_path_1e-16_ohm_m2": 9.57, "lowest_plasma_frequency_eV": 6.95, "highest_plasma_frequency_eV": 8.08, "resistivity_times_mean_free_path_along_best_axis_1e-16_ohm_m2": 8.97, "resistivity_times_mean_free_path_along_worst_axis_1e-16_ohm_m2": 11.1}, "ground_state": {"method": "r²SCAN", "program": "dft", "energy_above_hull_meV_per_atom": 33, "magnetic_order": "none"}, "notes_on_the_results": {"notes": ["The plasma frequency is 8.08 eV in the ab plane and 6.95 along c, with a root mean square of 7.72. On their own k-mesh, these sums have 0.42 states per eV and atom at the Fermi level.", "The resistivity times λ is 8.97 × 10⁻¹⁶ Ω m² in the ab plane and 11.1 along c, with a harmonic mean of 9.57."]}, "run_times": {"this_property": ["r²SCAN single point with band energies, 4 runs (5 atoms, 400 k-points): from 13 s (bands at 80 k-points) to 26 s (bands at 320 k-points) on 4 vCPUs (AMD EPYC), summing to 83 s.", "r²SCAN single point with band energies (5 atoms, 400 k-points, bands at 564 k-points): 10 s on 16 vCPUs (AMD EPYC).", "BoltzTraP2, band interpolation and Boltzmann transport, 3 runs (5 atoms, 5 bands): from 9 s (213 irreducible k-points) to 11 s (564 irreducible k-points) on 4 vCPUs (AMD EPYC), summing to 30 s.", "Together these used 10 vCPU-minutes."]}}